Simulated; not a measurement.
{"series": "Ions by the loss of Cl from TiClBrₙ, in the gas", "what_changes": "the number of Br ligands, n", "about": "These values are gathered from the members' own records, and the series may have further members that aren't given here. A pair of members is compared in the methods that have both. The methods disagree on it if two put it in opposite orders, each by more than any stated margin, and it's otherwise too close to tell if one is within that margin. Signs are counted likewise. A percentage is null where the mean size is within the margin. Agreement between methods doesn't show that they're right.", "quantities": [{"quantity": "the threshold at 0 K of dissociative attachment, with the electron on what is lost, in eV", "methods_and_checks": ["A threshold is the least energy that an electron has to bring for the parts at rest, with no barrier or resonance calculated, and a negative one means that the step gives out energy. Single points in PySCF, in a triple-zeta basis with diffuse functions (quadruple zeta for CCSD(T)), on ωB97X-D3(BJ) structures, with a shared spin–orbit shift and, unless the value is vertical, zero-point energy. A member may never have been made. Each ion has the lowest form that any start reached. Other isomers weren't searched for, and may lie lower. Thresholds of attachment aren't checked against measurements."], "members": [{"member": "e⁻ + TiCl → Ti + Cl⁻", "note": "The methods disagree on the spin of Ti: the quintet is lower in r²SCAN-D4, by up to 0.37 eV. The relaxed Ti is taken as the triplet in every method.", "ωB97M-V": 0.75, "PBE0-D3(BJ)": 1.18, "r²SCAN-D4": 1.58, "B2GP-PLYP-D3(BJ)": 0.77, "CCSD(T)": 0.7}, {"member": "e⁻ + TiClBr → TiBr + Cl⁻", "ωB97M-V": 1.43, "PBE0-D3(BJ)": 1.41, "r²SCAN-D4": 1.41, "B2GP-PLYP-D3(BJ)": 1.55, "CCSD(T)": 1.63}, {"member": "e⁻ + TiClBr2 → TiBr2 + Cl⁻", "ωB97M-V": 0.72, "PBE0-D3(BJ)": 0.89, "r²SCAN-D4": 1.08, "B2GP-PLYP-D3(BJ)": 0.93, "CCSD(T)": 0.98}, {"member": "e⁻ + TiClBr3 → TiBr3 + Cl⁻", "note": "ωB97M-V is 0.47 eV from CCSD(T) for this value, so the main value is unsure. CCSD(T) is unsure, since its triples move it by 0.70 eV for this value.", "ωB97M-V": 0.01, "PBE0-D3(BJ)": 0.28, "r²SCAN-D4": 0.59, "B2GP-PLYP-D3(BJ)": 0.62, "CCSD(T)": 0.49}], "agreement": {"margin": 0.05, "all methods": {"on_each_member's_sign": {"agree": 3, "disagree": 0, "too_close_to_tell": 1}, "on_each_pair's_order": {"agree": 4, "disagree": 2}}, "PBE0-D3(BJ) against ωB97M-V": {"on_each_member's_sign": {"agree": 3, "disagree": 0, "too_close_to_tell": 1}, "on_each_pair's_order": {"agree": 5, "disagree": 0, "too_close_to_tell": 1}, "mean_difference": 0.212, "mean_absolute_difference_as_percent_of_the_mean_size": 30.6, "mean_absolute_difference_in_changes_between_members_as_percent_of_their_mean_size": 33.8}, "r²SCAN-D4 against ωB97M-V": {"on_each_member's_sign": {"agree": 3, "disagree": 0, "too_close_to_tell": 1}, "on_each_pair's_order": {"agree": 4, "disagree": 1, "too_close_to_tell": 1}, "mean_difference": 0.438, "mean_absolute_difference_as_percent_of_the_mean_size": 61.5, "mean_absolute_difference_in_changes_between_members_as_percent_of_their_mean_size": 64.6}, "B2GP-PLYP-D3(BJ) against ωB97M-V": {"on_each_member's_sign": {"agree": 3, "disagree": 0, "too_close_to_tell": 1}, "on_each_pair's_order": {"agree": 5, "disagree": 0, "too_close_to_tell": 1}, "mean_difference": 0.24, "mean_absolute_difference_as_percent_of_the_mean_size": 33.0, "mean_absolute_difference_in_changes_between_members_as_percent_of_their_mean_size": 43.4}, "CCSD(T) against ωB97M-V": {"on_each_member's_sign": {"agree": 3, "disagree": 0, "too_close_to_tell": 1}, "on_each_pair's_order": {"agree": 5, "disagree": 0, "too_close_to_tell": 1}, "mean_difference": 0.222, "mean_absolute_difference_as_percent_of_the_mean_size": 34.0, "mean_absolute_difference_in_changes_between_members_as_percent_of_their_mean_size": 38.5}}}, {"quantity": "the threshold at 0 K of dissociative ionisation, in eV", "methods_and_checks": ["A threshold is the least energy that an electron has to bring for the parts at rest, with no barrier or resonance calculated, and a negative one means that the step gives out energy. Single points in PySCF, in a triple-zeta basis with diffuse functions (quadruple zeta for CCSD(T)), on ωB97X-D3(BJ) structures, with a shared spin–orbit shift and, unless the value is vertical, zero-point energy. A member may never have been made. Each ion has the lowest form that any start reached. Other isomers weren't searched for, and may lie lower. The check that follows covers only the members that are marked as within it. On 16 measured thresholds of dissociative ionisation (of halomethanes, three hydrides and three carbonyls), ωB97M-V is off by a mean of 0.25 eV (2.1%), which passes the limit of 3% that was set beforehand, as do its trends."], "members": [{"member": "e⁻ + TiCl → Ti⁺ + Cl + 2 e⁻", "note": "ωB97M-V is 0.38 eV from CCSD(T) for this value, so the main value is unsure.", "ωB97M-V": 10.93, "PBE0-D3(BJ)": 11.12, "r²SCAN-D4": 11.27, "B2GP-PLYP-D3(BJ)": 11.09, "CCSD(T)": 11.31}, {"member": "e⁻ + TiClBr → TiBr⁺ + Cl + 2 e⁻", "note": "In r²SCAN-D4, TiBr⁺ slid away from the electronic state that it started in.", "ωB97M-V": 11.91, "PBE0-D3(BJ)": 11.96, "r²SCAN-D4": 12.02, "B2GP-PLYP-D3(BJ)": 11.98, "CCSD(T)": 12.13}, {"member": "e⁻ + TiClBr2 → TiBr2⁺ + Cl + 2 e⁻", "ωB97M-V": 12.42, "PBE0-D3(BJ)": 12.38, "r²SCAN-D4": 12.46, "B2GP-PLYP-D3(BJ)": 12.4, "CCSD(T)": 12.5}, {"member": "e⁻ + TiClBr3 → TiBr3⁺ + Cl + 2 e⁻", "ωB97M-V": 12.54, "PBE0-D3(BJ)": 12.49, "r²SCAN-D4": 12.53, "B2GP-PLYP-D3(BJ)": 12.43, "CCSD(T)": 12.51}], "agreement": {"margin": 0.05, "all methods": {"on_each_member's_sign": {"agree": 4, "disagree": 0}, "on_each_pair's_order": {"agree": 5, "disagree": 0, "too_close_to_tell": 1}}, "PBE0-D3(BJ) against ωB97M-V": {"on_each_member's_sign": {"agree": 4, "disagree": 0}, "on_each_pair's_order": {"agree": 6, "disagree": 0}, "mean_difference": 0.0375, "mean_absolute_difference_as_percent_of_the_mean_size": 0.7, "mean_absolute_difference_in_changes_between_members_as_percent_of_their_mean_size": 15.2}, "r²SCAN-D4 against ωB97M-V": {"on_each_member's_sign": {"agree": 4, "disagree": 0}, "on_each_pair's_order": {"agree": 6, "disagree": 0}, "mean_difference": 0.12, "mean_absolute_difference_as_percent_of_the_mean_size": 1.0, "mean_absolute_difference_in_changes_between_members_as_percent_of_their_mean_size": 21.0}, "B2GP-PLYP-D3(BJ) against ωB97M-V": {"on_each_member's_sign": {"agree": 4, "disagree": 0}, "on_each_pair's_order": {"agree": 5, "disagree": 0, "too_close_to_tell": 1}, "mean_difference": 0.025, "mean_absolute_difference_as_percent_of_the_mean_size": 0.8, "mean_absolute_difference_in_changes_between_members_as_percent_of_their_mean_size": 16.9}, "CCSD(T) against ωB97M-V": {"on_each_member's_sign": {"agree": 4, "disagree": 0}, "on_each_pair's_order": {"agree": 5, "disagree": 0, "too_close_to_tell": 1}, "mean_difference": 0.163, "mean_absolute_difference_as_percent_of_the_mean_size": 1.5, "mean_absolute_difference_in_changes_between_members_as_percent_of_their_mean_size": 25.7}}}, {"quantity": "the threshold at 0 K of dissociative attachment, with the electron on what remains, in eV", "methods_and_checks": ["A threshold is the least energy that an electron has to bring for the parts at rest, with no barrier or resonance calculated, and a negative one means that the step gives out energy. Single points in PySCF, in a triple-zeta basis with diffuse functions (quadruple zeta for CCSD(T)), on ωB97X-D3(BJ) structures, with a shared spin–orbit shift and, unless the value is vertical, zero-point energy. A member may never have been made. Each ion has the lowest form that any start reached. Other isomers weren't searched for, and may lie lower. Thresholds of attachment aren't checked against measurements."], "members": [{"member": "e⁻ + TiCl → Ti⁻ + Cl", "ωB97M-V": 4.27, "PBE0-D3(BJ)": 4.32, "r²SCAN-D4": 4.32, "B2GP-PLYP-D3(BJ)": 4.39, "CCSD(T)": 4.33}, {"member": "e⁻ + TiClBr → TiBr⁻ + Cl", "ωB97M-V": 3.78, "PBE0-D3(BJ)": 3.9, "r²SCAN-D4": 4.05, "B2GP-PLYP-D3(BJ)": 3.86, "CCSD(T)": 3.79}, {"member": "e⁻ + TiClBr2 → TiBr2⁻ + Cl", "note": "The methods disagree on the spin of TiBr2⁻: in CCSD(T) the doublet, at the neutral's structure, is 0.09 eV below the relaxed quartet that is given, in electronic energy. The methods disagree on the spin of TiBr2⁻: the doublet is lower in ωB97M-V, by up to 0.08 eV. The relaxed TiBr2⁻ is taken as the quartet in every method.", "ωB97M-V": 2.9, "PBE0-D3(BJ)": 2.92, "r²SCAN-D4": 3.12, "B2GP-PLYP-D3(BJ)": 3.09, "CCSD(T)": 3.19}, {"member": "e⁻ + TiClBr3 → TiBr3⁻ + Cl", "note": "ωB97M-V is 0.66 eV from CCSD(T) for this value, so the main value is unsure. CCSD(T) is unsure, since its triples move it by 1.15 eV for this value.", "ωB97M-V": 1.15, "PBE0-D3(BJ)": 1.55, "r²SCAN-D4": 2.13, "B2GP-PLYP-D3(BJ)": 1.94, "CCSD(T)": 1.82}], "agreement": {"margin": 0.05, "all methods": {"on_each_member's_sign": {"agree": 4, "disagree": 0}, "on_each_pair's_order": {"agree": 6, "disagree": 0}}, "PBE0-D3(BJ) against ωB97M-V": {"on_each_member's_sign": {"agree": 4, "disagree": 0}, "on_each_pair's_order": {"agree": 6, "disagree": 0}, "mean_difference": 0.148, "mean_absolute_difference_as_percent_of_the_mean_size": 4.9, "mean_absolute_difference_in_changes_between_members_as_percent_of_their_mean_size": 11.8}, "r²SCAN-D4 against ωB97M-V": {"on_each_member's_sign": {"agree": 4, "disagree": 0}, "on_each_pair's_order": {"agree": 6, "disagree": 0}, "mean_difference": 0.38, "mean_absolute_difference_as_percent_of_the_mean_size": 12.6, "mean_absolute_difference_in_changes_between_members_as_percent_of_their_mean_size": 27.7}, "B2GP-PLYP-D3(BJ) against ωB97M-V": {"on_each_member's_sign": {"agree": 4, "disagree": 0}, "on_each_pair's_order": {"agree": 6, "disagree": 0}, "mean_difference": 0.295, "mean_absolute_difference_as_percent_of_the_mean_size": 9.8, "mean_absolute_difference_in_changes_between_members_as_percent_of_their_mean_size": 21.5}, "CCSD(T) against ωB97M-V": {"on_each_member's_sign": {"agree": 4, "disagree": 0}, "on_each_pair's_order": {"agree": 6, "disagree": 0}, "mean_difference": 0.258, "mean_absolute_difference_as_percent_of_the_mean_size": 8.5, "mean_absolute_difference_in_changes_between_members_as_percent_of_their_mean_size": 21.6}}}]}